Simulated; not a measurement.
{"formula": "La6WO12", "space_group": "R-3", "property": "point defect", "of": {"defect": "N on O's site", "site": ["O", "18f", 0.04, 0.8649, 0.8937]}, "method": {"name": "HSE06 supercell at one k-point, with the atoms held where r²SCAN left them after a search in PBEsol, and corrected for its size", "program": "VASP 6.6.1, with our DFT code for the band gap and the permittivities, and pydefect 0.10.1 for the correction", "known_error": "Only two deep acceptors' levels were checked, which were 0.06 and 0.13 eV deeper than measured."}, "notes": ["Only the nearest neighbours are listed, so longer bonds may be left out.", "The remaining notes are on the crystal's structure and ground state.", "In a wide-gap oxide of Ti, V, Nb, Ta, Mo or W, the gap in r²SCAN is typically 0 to 15% below the measured edge of absorption, by our tests."], "caution": "Some of these results are doubtful; see the notes after them.", "structure": {"cell": {"a": 10.305, "c": 9.935}, "sites": [["La", "18f", 0.0477, 0.7916, 0.6487], ["W", "3a", 0, 0, 0], ["O", "18f", 0.0372, 0.8095, 0.4045], ["O", "18f", 0.04, 0.8649, 0.8937]], "relaxed_in": "r²SCAN", "starting_structure": "a calculated one from the Alexandria database"}, "values": {"host_band_gap_eV": 4.57, "stable_charges": null, "transition_levels": [{"charges": "+3/+2", "above_valence_band_eV": 0.8, "below_conduction_band_eV": 3.77}, {"charges": "+2/-1", "above_valence_band_eV": null, "below_conduction_band_eV": null}]}, "ground_state": {"method": "r²SCAN", "program": "our DFT code", "energy_above_hull_meV_per_atom": 0, "magnetic_order": "none"}, "notes_on_the_results": {"notes": ["Charges from +3 to −1 were calculated, in a supercell of 57 atoms whose images lie 9.9 Å apart. There, at one mean-value k-point, away from Γ, VASP relaxed 19 defect structures with PBEsol, and then, with r²SCAN, the best at each charge that the defect held. A relaxation stops, often at its first step in the second functional, once it is predicted to gain under 4 meV more in the first or 8 meV in the second, and that gain is counted. One that runs out of steps may have up to 50 meV left. The size correction (after Kumagai and Oba) uses a static permittivity of 20 to 29 by axis. Of two sites it is on the one that is lowest at a charge of −1, by 1.38 eV in PBEsol. Its other charges were started only there, and on another site its levels may differ.", "VASP then ran HSE06 on five of the defect's structures and on the perfect cell, with the atoms held. Those are the states that were stable in r²SCAN or might become so, and the hybrid hasn't tested any other charge. The valence-band top is the perfect cell's highest level, moved by r²SCAN's step from its k-point to the true top, and the gap of 4.6 eV is HSE06's by our DFT code. These values leave out spin–orbit coupling, which narrows the ground state's gap by 0.10 eV.", "The study in r²SCAN has these doubts. The closed shell at a charge of +1 came out unstable beside a stable open one, from whose structure it wasn't started. So a lower form or spin of it may have been missed, and its energy and levels aren't settled. The hybrid ran only on its structures, so a level beside a charge of +1 isn't settled here either.", "As the Fermi level rises through the gap, the defect's charge seems to go from +3 to +2, then −1. (+3/+2) lies 0.80 eV above the valence-band top and 3.77 eV below the conduction-band bottom. (+2/−1) isn't settled, and came out 1.72 eV above the valence-band top and 2.85 eV below the conduction-band bottom. It takes more than one electron at once (negative U), and there the charge +1 lies 0.35 eV higher and 0 lies 0.52 eV higher.", "Counting from the valence-band top, the study from r²SCAN's energies, in the same gap, has (+3/+2) at 0.58 eV; (+2/−1) at 1.61 eV. Not all of that study's levels are settled.", "At a charge of −1, it has 1 W at 1.78 Å and 3 La at 2.57 to 2.78 Å, where O had 1 W at 1.95 Å and 3 La at 2.56 to 2.77 Å. At a charge of +2, with one unpaired electron and 61% of the atoms' spin on one N, it has 1 O at 1.37 Å, 1 W at 2.04 Å and 1 La at 2.53 Å, where O had 1 W at 1.95 Å and 3 La at 2.56 to 2.77 Å (of which 2 La are now 3.20 to 3.44 Å away), and lies 1.0 Å off the site. At a charge of +3, it has 2 O at 1.41 to 1.51 Å, 1 W at 1.98 Å and 2 La at 2.69 to 2.96 Å, where O had 1 W at 1.95 Å and 3 La at 2.56 to 2.77 Å (of which 1 La is now 3.91 Å away), and lies 1.3 Å off the site.", "In the study in r²SCAN, the last hole at a charge of +3 is bound hardly more deeply, if at all, than one that traps itself in the perfect crystal, which gains 0.69 eV with its self-interaction avoided. So it may belong or pass to the host, and that charge may not be stable. In such a compound of W, HSE06's gap may be too wide as well as too narrow, and the levels' depths err with it."]}, "run_times": {"this_property": ["Our DFT code, r²SCAN single point (19 atoms, 54 k-points): 10 s on 4 vCPUs (AMD EPYC).", "Our DFT code, HSE06 single point with band energies (19 atoms, 3×3×3 k-mesh, bands at 3 k-points): 98 s on 16 vCPUs (AMD EPYC).", "Our DFT code, r²SCAN single point with band energies (19 atoms, 81 k-points, bands at 4 k-points): 17 s on 4 vCPUs (AMD EPYC).", "Our DFT code, r²SCAN DFPT Γ-point phonons, permittivity and Born charges with their ground state (19 atoms, 54 k-points, further k-points of its own for the field's response): 55 s on 16 vCPUs (AMD EPYC).", "pydefect, finite-size charge corrections, 24 runs: 2 to 4 s each on 4 vCPUs, summing to 60 s.", "Its runs, timed or not, include those on the perfect crystal, and the semilocal search for the defect's structures."]}}